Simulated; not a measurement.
{"material": "amorphous SiO₂/largely crystalline HfO₂ with an oxide layer of 75% Ba and 25% Cs", "family": "dipole layers between amorphous silica and largely crystalline hafnia", "design": {"dopant": "Ba", "codopant": "Cs", "share": 25}, "added_cations_1e14_per_cm2": {"Ba": 5.44, "Cs": 1.81}, "method": "Learned potentials made this structure. NEP89 quenched the two films, and PET-MAD relaxed them, and then, with every mass set to 25 u, melted the middle of the stack at 5000 K, held it at 3200 K for 4.5 ps, cooled it to 1400 K in 9 ps and then to 100 K, and relaxed it. r²SCAN at 500 eV (PAW, Γ point, dipole correction) then relaxed it for up to 12 steps, towards 0.12 eV/Å. Atoms tagged 0 stayed where the potentials put them, and those tagged 2 moved as one body. The undoped stacks' and crystalline oxides' values were calculated beforehand in the DFT code, with the same PAW files. A threshold shift is the vacuum step of a blank, which is the same stack with a layer of HfO₂, less this stack's.", "check_against_measurements": "This method missed its check: for six elements, differences between mean shifts were 0.32 V off, where 0.25 was allowed and predicting no change gives 0.44. That supports a large change's direction, and not its size. The other quantities are unchecked. No measured shift was compared for Ba. No measured shift was compared for Cs.", "limits": "There is no silicon channel, gate metal or fixed charge, and the layer was put at the interface by hand. The potentials have no explicit long-range electrostatics. PET-MAD's energies favour large dipoles more than r²SCAN's do, so it probably exaggerates differences between layers. The slab's free faces can set its gap. The melt's height is fixed by an assumed volume for each oxide, which the added thickness mostly repeats.", "note": "This is one small glass. Its step scatters from glass to glass by 0.6 to 1.2 V, depending on the layer, so only the mean of many is a prediction. A state's shares are as the DFT code divides it among the atoms, and another division would give other shares.", "zero_of_the_shifts": "The blank only adds HfO₂ to HfO₂, which should shift nothing, yet its vacuum step lies 0.26 ± 0.05 V from that of the stack with no layer, for an unknown cause. So the zero of these shifts is unsure by about that much, and those from the blank were mostly more negative than the measured ones.", "threshold_shift_of_all_cells_V": {"mean": -1.542, "standard_error": 0.089, "cells": 127, "mean_from_the_stack_with_no_layer": -1.273}, "r2SCAN": {"vacuum_step_hafnia_less_silica_eV": 0.389, "slab_gap_eV": 3.693, "highest_filled_state_shares": {"Si": 0.0, "O": 0.95, "Hf": 0.05, "Ba": 0.0, "Cs": 0.0}, "lowest_empty_state_shares": {"Si": 0.26, "O": 0.68, "Hf": 0.0, "Ba": 0.03, "Cs": 0.03}, "threshold_shift_V": -1.808, "largest_force_left_eV_per_angstrom": 0.684, "dopants": {"Ba": {"effective_coordination_number": 5.1, "oxygen_bond_angstrom": 2.644, "share_of_its_oxygens_on_Si": 0.62, "share_of_its_oxygens_on_Hf": 0.46}, "Cs": {"effective_coordination_number": 5.58, "oxygen_bond_angstrom": 3.077, "share_of_its_oxygens_on_Si": 1.0, "share_of_its_oxygens_on_Hf": 0.08}}, "Si_O_Si_bridges": 40, "oxygens_on_one_Si": 15, "O_O_bonds": 0}, "structure_from_the_learned_potentials": {"cell_angstrom": [10.5, 10.5, 30.0], "elements": "Si O O Si Si Si Si O O Si Si O Si O O O O O O Si O O Si O O O O Si O Si O Si O O O O O O Si O O O Si O Si O Si Si O Si O Si Si O O Si O O O O O O O Si O Si O O O O O O O O O Hf Hf Hf O O O Hf O Hf O Hf O Hf Hf Hf O O O Hf O O Hf Hf O O Hf Hf O O O Hf O O Hf O O Hf O O O O O Hf Hf O O Hf O O Hf O O Hf Hf O O O O O O O O O O O Hf O O O Ba Ba O Ba Cs O O Cs Ba O O O Ba O Ba", "tags": "000110000011010101110110011001011111011101001111100011011110010010101010121212222212222122112112112121211122111211212122112212222111211211211122111111111111111", "positions_angstrom": [[0.76, 0.581, 5.965], [4.452, 4.374, 8.131], [8.65, 3.185, 6.854], [4.804, 1.185, 13.182], [9.216, 4.626, 13.112], [4.683, 7.5, 6.664], [5.706, 1.906, 6.058], [0.191, 9.733, 6.672], [2.17, 0.05, 5.313], [8.631, 1.666, 6.265], [6.179, 8.643, 10.019], [7.084, 9.084, 11.279], [9.533, 9.768, 7.814], [2.349, 6.39, 18.38], [4.379, 6.017, 6.052], [0.306, 6.883, 15.688], [1.183, 1.844, 6.89], [1.512, 1.211, 10.463], [9.985, 4.115, 11.693], [9.264, 3.437, 10.38], [5.341, 3.475, 5.793], [5.768, 10.041, 9.224], [7.328, 2.494, 12.243], [3.704, 10.429, 7.568], [3.813, 7.754, 8.02], [3.561, 0.893, 12.127], [8.567, 6.041, 12.904], [9.352, 4.511, 7.458], [2.787, 3.875, 6.154], [8.297, 0.092, 17.504], [4.206, 8.718, 5.674], [10.258, 5.325, 15.831], [10.237, 9.962, 9.258], [10.339, 4.553, 14.312], [1.828, 8.999, 15.864], [4.793, 7.909, 10.436], [7.197, 1.58, 5.515], [10.317, 10.241, 11.786], [3.505, 3.696, 9.304], [7.67, 3.301, 10.845], [8.646, 0.603, 7.508], [3.674, 4.146, 10.758], [1.56, 3.396, 7.102], [2.054, 3.38, 8.647], [3.36, 8.089, 9.594], [6.959, 1.028, 17.731], [1.701, 7.592, 15.038], [2.986, 0.673, 10.653], [3.156, 9.736, 9.97], [7.62, 7.162, 7.813], [9.89, 1.242, 5.272], [4.726, 0.668, 8.598], [7.246, 9.985, 12.651], [7.867, 0.974, 12.267], [8.622, 8.436, 7.81], [0.007, 0.558, 10.457], [7.038, 7.362, 9.349], [3.942, 1.681, 9.632], [8.082, 3.396, 13.4], [9.582, 4.357, 9.054], [0.354, 4.46, 6.823], [1.34, 7.884, 13.51], [4.675, 0.869, 5.338], [4.265, 4.461, 6.507], [9.665, 1.907, 10.116], [3.661, 10.243, 5.942], [2.121, 7.289, 10.082], [8.454, 5.859, 7.229], [7.768, 9.051, 17.591], [5.608, 1.663, 7.675], [8.115, 9.207, 13.709], [6.298, 7.531, 6.926], [2.256, 5.043, 20.605], [6.489, 1.525, 24.726], [7.204, 6.968, 19.379], [5.051, 1.524, 23.2], [6.106, 1.55, 19.542], [10.306, 5.019, 23.196], [6.163, 10.273, 22.913], [8.934, 5.018, 24.664], [3.637, 6.779, 22.721], [10.301, 1.523, 23.197], [5.734, 2.422, 12.534], [5.049, 8.525, 23.206], [3.635, 10.277, 22.718], [7.636, 10.272, 24.298], [8.896, 3.264, 22.713], [3.29, 6.819, 20.602], [7.639, 6.772, 24.298], [7.64, 3.269, 24.296], [2.258, 1.512, 20.9], [10.095, 4.963, 21.076], [3.678, 8.529, 24.678], [0.902, 4.877, 18.933], [7.592, 1.676, 20.874], [8.889, 6.774, 22.713], [3.34, 10.232, 20.518], [5.942, 8.539, 19.032], [1.237, 8.524, 24.725], [7.549, 5.011, 20.866], [2.386, 6.774, 24.302], [8.718, 3.361, 20.551], [6.172, 3.272, 22.905], [10.113, 1.483, 21.056], [4.713, 6.766, 19.179], [3.407, 3.268, 20.584], [0.923, 3.271, 22.905], [6.495, 5.02, 24.726], [0.878, 1.614, 19.411], [9.03, 0.574, 16.174], [5.039, 8.235, 17.105], [2.388, 3.272, 24.299], [2.125, 3.115, 18.92], [2.242, 8.491, 20.47], [0.916, 6.774, 22.912], [4.793, 8.547, 20.983], [0.914, 10.275, 22.912], [8.862, 6.606, 20.546], [2.384, 10.275, 24.302], [8.93, 8.524, 24.668], [7.303, 3.406, 18.977], [6.061, 5.033, 19.421], [3.679, 1.524, 24.674], [3.644, 3.27, 22.717], [4.004, 6.515, 17.187], [6.164, 6.775, 22.914], [1.243, 5.021, 24.725], [10.3, 8.524, 23.198], [5.055, 5.021, 23.201], [2.0, 0.107, 18.747], [10.07, 3.227, 19.047], [9.632, 8.537, 20.917], [8.886, 10.274, 22.711], [4.798, 4.99, 21.055], [4.767, 1.474, 21.107], [6.49, 8.523, 24.728], [4.715, 10.393, 19.004], [0.706, 4.582, 16.879], [1.237, 1.527, 24.727], [9.463, 0.279, 18.754], [8.749, 10.385, 20.679], [2.998, 6.63, 15.391], [3.683, 5.023, 24.67], [8.929, 1.518, 24.671], [3.74, 0.091, 16.641], [0.579, 8.502, 18.209], [5.73, 10.335, 13.19], [7.35, 3.227, 16.364], [2.541, 3.957, 13.433], [5.518, 5.23, 17.258], [10.0, 6.342, 18.942], [5.716, 5.683, 12.013], [10.482, 7.574, 11.423], [8.686, 5.358, 16.134], [4.854, 3.19, 19.182], [4.243, 1.602, 14.588], [7.47, 7.509, 15.59], [6.988, 9.922, 20.04], [10.473, 10.305, 14.272]]}, "structure_after_r2SCAN": {"cell_angstrom": [10.5, 10.5, 30.0], "elements": "Si O O Si Si Si Si O O Si Si O Si O O O O O O Si O O Si O O O O Si O Si O Si O O O O O O Si O O O Si O Si O Si Si O Si O Si Si O O Si O O O O O O O Si O Si O O O O O O O O O Hf Hf Hf O O O Hf O Hf O Hf O Hf Hf Hf O O O Hf O O Hf Hf O O Hf Hf O O O Hf O O Hf O O Hf O O O O O Hf Hf O O Hf O O Hf O O Hf Hf O O O O O O O O O O O Hf O O O Ba Ba O Ba Cs O O Cs Ba O O O Ba O Ba", "tags": "000110000011010101110110011001011111011101001111100011011110010010101010121212222212222122112112112121211122111211212122112212222111211211211122111111111111111", "positions_angstrom": [[0.76, 0.581, 5.965], [4.452, 4.374, 8.131], [8.65, 3.185, 6.854], [4.709, 1.231, 13.093], [9.164, 4.559, 12.938], [4.683, 7.5, 6.664], [5.706, 1.906, 6.058], [0.191, 9.733, 6.672], [2.17, 0.05, 5.313], [8.631, 1.666, 6.265], [6.16, 8.626, 9.985], [7.082, 9.066, 11.223], [9.533, 9.768, 7.814], [1.907, 6.388, 18.281], [4.379, 6.017, 6.052], [-0.049, 6.87, 15.53], [1.183, 1.844, 6.89], [1.471, 1.185, 10.331], [9.988, 3.863, 11.646], [9.23, 3.342, 10.303], [5.341, 3.475, 5.793], [5.772, 10.025, 9.182], [7.249, 2.462, 12.152], [3.704, 10.429, 7.568], [3.813, 7.754, 8.02], [3.389, 1.027, 12.124], [8.6, 5.951, 12.495], [9.352, 4.511, 7.458], [2.787, 3.875, 6.154], [8.131, 0.284, 17.212], [4.206, 8.718, 5.674], [9.941, 5.297, 15.66], [10.226, 9.898, 9.259], [10.224, 4.543, 14.17], [1.48, 8.969, 15.745], [4.781, 7.892, 10.414], [7.197, 1.58, 5.515], [10.274, 10.324, 11.79], [3.495, 3.723, 9.308], [7.631, 3.2, 10.728], [8.646, 0.603, 7.508], [3.681, 4.169, 10.756], [1.56, 3.396, 7.102], [2.054, 3.38, 8.647], [3.347, 8.102, 9.591], [6.611, 0.883, 17.507], [1.352, 7.567, 14.911], [2.94, 0.699, 10.627], [3.199, 9.754, 9.991], [7.62, 7.162, 7.813], [9.89, 1.242, 5.272], [4.726, 0.668, 8.598], [7.073, 9.958, 12.602], [7.764, 0.936, 12.28], [8.622, 8.436, 7.81], [-0.027, 0.545, 10.416], [7.022, 7.341, 9.33], [3.936, 1.685, 9.623], [7.962, 3.416, 13.274], [9.582, 4.357, 9.054], [0.354, 4.46, 6.823], [1.097, 7.855, 13.372], [4.675, 0.869, 5.338], [4.265, 4.461, 6.507], [9.615, 1.834, 9.928], [3.661, 10.243, 5.942], [2.085, 7.321, 10.03], [8.454, 5.859, 7.229], [8.178, 9.182, 16.959], [5.608, 1.663, 7.675], [7.796, 9.162, 13.746], [6.298, 7.531, 6.926], [1.747, 4.998, 20.495], [5.984, 1.487, 24.525], [6.762, 7.005, 19.07], [4.546, 1.486, 22.999], [5.673, 1.486, 19.293], [9.802, 4.982, 22.995], [5.658, 10.235, 22.712], [8.429, 4.98, 24.463], [3.132, 6.742, 22.519], [9.796, 1.486, 22.996], [5.649, 2.416, 12.396], [4.544, 8.488, 23.004], [3.13, 10.239, 22.516], [7.132, 10.235, 24.097], [8.391, 3.226, 22.511], [2.75, 6.754, 20.427], [7.134, 6.734, 24.097], [7.135, 3.231, 24.095], [1.764, 1.501, 20.744], [9.587, 4.954, 20.866], [3.173, 8.491, 24.477], [0.422, 4.867, 18.81], [7.11, 1.592, 20.657], [8.384, 6.736, 22.512], [2.821, 10.257, 20.335], [5.326, 8.479, 19.044], [0.732, 8.486, 24.524], [7.06, 4.998, 20.603], [1.882, 6.736, 24.101], [8.235, 3.316, 20.359], [5.667, 3.234, 22.704], [9.636, 1.485, 20.874], [4.245, 6.655, 19.074], [2.961, 3.231, 20.392], [0.418, 3.234, 22.704], [5.99, 4.982, 24.524], [0.424, 1.628, 19.225], [8.758, 1.196, 16.037], [4.636, 8.207, 17.044], [1.883, 3.234, 24.098], [1.679, 3.128, 18.759], [1.783, 8.488, 20.309], [0.411, 6.736, 22.711], [4.312, 8.513, 20.834], [0.409, 10.237, 22.71], [8.372, 6.604, 20.31], [1.879, 10.237, 24.101], [8.425, 8.486, 24.467], [6.844, 3.313, 18.768], [5.584, 4.943, 19.202], [3.174, 1.486, 24.473], [3.14, 3.232, 22.515], [3.572, 6.491, 17.076], [5.659, 6.737, 22.713], [0.738, 4.983, 24.524], [9.796, 8.487, 22.997], [4.55, 4.983, 23.0], [1.59, 0.133, 18.567], [9.607, 3.233, 18.884], [9.171, 8.507, 20.714], [8.381, 10.237, 22.51], [4.319, 4.895, 20.852], [4.302, 1.447, 20.877], [5.985, 8.485, 24.527], [4.266, 10.354, 18.842], [0.321, 4.582, 16.769], [0.732, 1.489, 24.525], [9.137, 0.402, 18.588], [8.336, 10.365, 20.47], [2.629, 6.594, 15.277], [3.178, 4.985, 24.469], [8.424, 1.481, 24.47], [3.385, 0.054, 16.473], [0.126, 8.502, 18.035], [5.512, 10.315, 12.94], [6.954, 3.142, 16.102], [2.469, 4.07, 13.434], [5.092, 5.231, 17.068], [9.52, 6.341, 18.735], [5.744, 5.706, 12.034], [10.352, 7.616, 11.292], [8.343, 5.26, 15.798], [4.4, 3.129, 18.943], [4.313, 1.633, 14.556], [7.086, 7.434, 15.717], [6.662, 9.798, 19.674], [10.036, 10.268, 14.304]]}, "run_times": ["melt and quench of 2 cells with the learned potential PET-MAD, 64 runs (159 atoms): 1,975 to 6,452 s each on 4 vCPUs (AMD EPYC, Intel Xeon).", "r²SCAN relaxation, 127 runs (159 atoms): 155 to 1,009 s each on 16 vCPUs (AMD EPYC, Intel Xeon).", "HSE06 single point, 4 runs (159 atoms): 439 to 896 s each on 16 vCPUs (AMD EPYC, Intel Xeon).", "r²SCAN relaxation (159 atoms): 468 s on 16 vCPUs (AMD EPYC)."]}